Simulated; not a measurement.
{"material": "P6₃/mcm Mn₅Ge₃(10-10) on C2/m TaSb₂(001)", "family": "joints between two conductors", "design": {"substrate": "TaSb2", "film": "Mn5Ge3", "fit": 1}, "method": "One abrupt interface between two stoichiometric slabs in vacuum, at 0 K, with the film strained to the substrate. Indices are on the axes of each space group's standard setting. Each crystal was relaxed beforehand in r²SCAN+rVV10 in VASP. The learned potential PET-MAD ranked its faces and endings, and with D3 chose the arrangement, and but for magnetic metals and some other magnets set the film's thinning and inner displacements and each slab's far face, which DFT holds as they are. r²SCAN+rVV10 in our DFT code (PAW, 480 eV, dipole correction) relaxed up to 6 Å on each side of the interface, and the same atoms of each slab alone, for up to three pairs of endings. The values are those of the pair with the highest work of separation less the cost of its two cuts, which is the potential's less what the bare slabs gain in DFT.", "check_against_measurements": {"summary": "The works were compared with published values for 30 pairs. The 6 pairs of solid elements, whose values rest on estimated surface energies, were 0.27 J/m² off (root mean square), but the 24 of a metal on a carbide, nitride or boride, mostly measured as liquid drops and then raised by 28% (the median by which the solid metals' calculated surface energies exceed their liquids' measured surface tensions), were 1.3 J/m² too high on average, and their differences hardly beat predicting none (1.15 against 1.26 J/m²). The work functions of 41 faces, nearly all of elements, were 0.31 eV off, and 0.11 eV too low on average. Works between other compounds, and the distance, are unchecked. About a fifth of the library was added after this comparison: most of its magnets, ordered alloys and semimetals, every crystal of over 24 atoms, and those with Pr, Nd or a noble gas.", "properties": {"work of separation": {"bar": "missed, with an error in a change of 1.18 J/m², against a bar of 0.45 and 1.44 for predicting no change", "least_change_taken_as_resolved": "1.45 J/m²"}, "contact potential": {"bar": "missed, with an error in a change of 0.41 eV, against a bar of 0.30 and 0.82 for predicting no change", "least_change_taken_as_resolved": "0.45 eV"}}}, "warnings": ["r²SCAN often makes a magnetic metal's moments too large, as it may Mn₅Ge₃'s.", "Nothing tests how far the two crystals would react in time, or whether this interface could be grown. Other faces, endings or oxygen contents can give very different values."], "caution": "Some of these results are doubtful; see the notes after them.", "substrate": {"formula": "TaSb2", "space_group": "C2/m", "lattice_lengths_A": [10.245, 3.672, 8.328], "face": "(001)", "cells_in_the_ending": 1, "outer_planes_before_relaxing": "Ta, Sb at 0.6 Å, Sb at 2.2 Å, Ta at 2.7 Å", "on_the_relaxed_bare_face": "each element's outermost atom lies at a depth of 0.0 Å for Sb and 0.1 Å for Ta", "bare_work_function_eV": 3.76}, "film": {"formula": "Mn5Ge3", "space_group": "P6_3/mcm", "lattice_lengths_A": [7.166, 7.166, 4.981], "face": "(10-10)", "cells_in_the_ending": 1, "outer_planes_before_relaxing": "Ge₂, Mn₂ at 0.4 Å, Mn₂ at 1.0 Å, Mn₂Ge₂ at 2.5 Å", "on_the_relaxed_bare_face": "each element's outermost atom lies at a depth of 0.0 Å for Ge and 0.5 Å for Mn", "note": "The lattice lengths are the unstrained crystal's, and the bare levels the strained film's.", "bare_work_function_eV": 4.83}, "fit": "2 cells of Mn₅Ge₃(10-10) on 4 of TaSb₂(001), with [1-210] along [010], in 75.2 Å² and 112 atoms; the film is strained by +2.8% and +2.5% in the plane and −2.9% along its normal", "values": {"work_of_separation_J_per_m2": 2.57, "shortest_distance_across_A": 2.52, "contact_potential_eV": 1.07}, "standard_errors": {}, "definitions": {"work_of_separation_J_per_m2": "The energy to part the interface into two relaxed slabs, with the film still strained.", "shortest_distance_across_A": "The shortest distance between an atom of the substrate and one of the film.", "contact_potential_eV": "The film's work function less the substrate's, on the bare faces that join."}, "search": ["the learned potential PET-MAD, with D3's dispersion, relaxed 30 placings of 3 pairs of endings, and has a work of separation of 3.07 J/m² for this one", "TaSb₂ ends, before relaxing and in one cell of its face, in Ta, Sb at 0.6 Å, Sb at 2.2 Å, Ta at 2.7 Å", "Mn₅Ge₃ ends, before relaxing and in one cell of its face, in Ge₂, Mn₂ at 0.4 Å, Mn₂ at 1.0 Å, Mn₂Ge₂ at 2.5 Å", "the potential has no spin, and was given V in place of Mn", "in the search, magnetic Mn₅Ge₃ kept its bulk's structure throughout"], "other_endings": ["in the same DFT with TaSb₂ ending in Sb, Ta at 2.0 Å, Sb at 2.5 Å, which ranks 1.16 J/m² behind: contact potential +0.09 eV and work of separation 1.27 J/m², with a bare work function of 4.74 eV for TaSb₂ and Ge–Sb nearest across (its joined cell's furthest atom, of Sb, moved 3.62 Å; less sure, for a rearranged joined cell, a rearranged bare slab and the start of a reaction or of mixing)", "in the same DFT with TaSb₂ ending in Sb, Sb at 0.5 Å, Ta at 2.5 Å, which ranks 1.63 J/m² behind: contact potential +0.19 eV and work of separation 0.96 J/m², with a bare work function of 4.64 eV for TaSb₂ and Ge–Sb nearest across (its joined cell's furthest atom, of Sb, moved 0.43 Å)"], "bonding": "shortest distance across 2.52 Å (Ge–Ta, the film's atom first); contacts within 1.17 times their covalent radii and 0.7 Å of both atoms' shortest: Ge–Ta 8.0 per nm² at 2.52–2.91 Å, Mn–Ta 10.6 per nm² at 2.57–3.24 Å, Mn–Sb 4.0 per nm² at 2.78–3.10 Å, Ge–Sb 1.3 per nm² at 2.80 Å", "magnetism": ["bulk Mn₅Ge₃ is ferromagnetic, with 2.8 to 3.5 µB on Mn and 15.3 µB for each formula unit, which came lowest from 7 collinear starts in VASP's r²SCAN before it was relaxed, by 80 meV for each magnetic atom; longer and non-collinear orders weren't tried, and the real crystal's may differ", "in our DFT code's spheres, which differ from VASP's, its magnetic atoms nearest the interface have 2.6 to 3.9 µB on Mn, against 3.6 to 3.9 µB on Mn at the bare face; inside the slab they have 2.9 µB on Mn", "with spins started as in the bulk, the joined cell has 135.2 µB, and its parts 139.6"], "moments_of_the_structures_atoms_bohr_magnetons": [0.0, -0.0, -0.0, -0.0, -0.0, 0.0, 0.0, -0.01, 0.04, 0.0, 0.01, -0.21, 0.0, 0.0, 0.0, -0.0, -0.0, 0.0, -0.0, -0.01, 0.07, 0.0, -0.0, -0.06, 0.0, -0.0, -0.0, -0.0, 0.0, -0.0, -0.0, -0.01, -0.01, 0.0, 0.0, -0.14, 0.0, -0.0, 0.0, -0.0, -0.0, -0.0, -0.0, -0.0, 0.0, -0.0, -0.0, -0.1, -0.16, -0.16, 3.57, 3.56, 3.8, 3.8, 3.46, 3.46, -0.18, -0.18, 3.48, 3.49, 2.93, 2.93, -0.16, -0.16, -0.16, -0.18, 3.12, 2.88, 3.45, 3.56, 3.41, 3.58, -0.18, -0.16, 3.83, 3.77, 2.63, 3.33, -0.11, -0.13, -0.16, -0.16, 3.56, 3.56, 3.8, 3.8, 3.46, 3.46, -0.18, -0.18, 3.5, 3.48, 2.89, 2.93, -0.16, -0.16, -0.18, -0.17, 3.0, 2.87, 3.51, 3.52, 3.6, 3.47, -0.15, -0.16, 3.74, 3.77, 3.37, 3.92, -0.11, -0.09], "structure": {"cell_A": [[-7.344, 0.0, 0.0], [0.0, -10.245, 0.0], [0.0, 0.0, 38.4]], "symbols": "Sb Sb Ta Sb Sb Ta Sb Sb Ta Sb Sb Ta Sb Sb Ta Sb Sb Ta Sb Sb Ta Sb Sb Ta Sb Sb Ta Sb Sb Ta Sb Sb Ta Sb Sb Ta Sb Sb Ta Sb Sb Ta Sb Sb Ta Sb Sb Ta Ge Ge Mn Mn Mn Mn Mn Mn Ge Ge Mn Mn Mn Mn Ge Ge Ge Ge Mn Mn Mn Mn Mn Mn Ge Ge Mn Mn Mn Mn Ge Ge Ge Ge Mn Mn Mn Mn Mn Mn Ge Ge Mn Mn Mn Mn Ge Ge Ge Ge Mn Mn Mn Mn Mn Mn Ge Ge Mn Mn Mn Mn Ge Ge", "substrate_atoms": 48, "positions_from_the_learned_potential_A": [[-3.67, -4.65, 6.6], [-1.84, -2.49, 7.26], [-3.67, -3.47, 9.28], [-3.67, -0.55, 9.79], [-1.84, -2.78, 11.42], [-3.67, -4.97, 11.98], [-3.67, -0.74, 13.97], [-3.67, -3.48, 14.47], [-1.84, -4.42, 16.49], [-1.85, -1.47, 16.81], [-3.68, -3.65, 18.67], [-3.33, -0.83, 19.16], [-1.83, -9.78, 6.6], [-0.0, -7.61, 7.26], [-1.83, -8.59, 9.28], [-1.83, -5.67, 9.79], [-0.0, -7.9, 11.42], [-1.84, -10.09, 11.98], [-1.84, -5.86, 13.97], [-1.84, -8.61, 14.47], [-7.3, -9.52, 16.46], [-7.29, -6.59, 16.96], [-1.88, -8.61, 18.38], [-1.71, -5.94, 19.2], [-7.34, -4.65, 6.6], [-5.51, -2.49, 7.26], [-7.34, -3.47, 9.28], [-7.34, -0.55, 9.79], [-5.51, -2.78, 11.42], [-7.34, -4.97, 11.98], [-0.0, -0.74, 13.97], [0.0, -3.48, 14.47], [-5.52, -4.33, 16.42], [-5.51, -1.46, 17.1], [-0.02, -3.61, 18.64], [-0.43, -0.63, 19.11], [-5.51, -9.78, 6.6], [-3.67, -7.61, 7.26], [-5.51, -8.59, 9.28], [-5.51, -5.67, 9.79], [-3.67, -7.9, 11.42], [-5.51, -10.09, 11.98], [-5.51, -5.86, 13.97], [-5.51, -8.61, 14.47], [-3.71, -9.52, 16.44], [-3.69, -6.59, 16.96], [-5.47, -8.98, 18.94], [-5.48, -5.8, 19.02], [-5.86, -4.26, 31.8], [-2.96, -1.7, 31.8], [-0.74, -0.41, 31.43], [-0.74, -2.98, 31.43], [-5.3, -1.7, 30.88], [-3.53, -4.26, 30.88], [-6.19, -4.26, 29.42], [-2.64, -1.7, 29.42], [-1.51, -4.26, 29.42], [-7.31, -1.7, 29.42], [-3.53, -4.26, 27.97], [-5.3, -1.7, 27.97], [-0.74, -0.41, 27.42], [-0.74, -2.98, 27.42], [-2.96, -1.7, 27.04], [-5.86, -4.26, 27.04], [-2.19, -4.26, 25.78], [-6.64, -1.7, 25.78], [-4.41, -0.41, 25.41], [-4.41, -2.98, 25.41], [-1.63, -1.7, 24.85], [-7.2, -4.26, 24.85], [-2.51, -4.26, 23.4], [-6.31, -1.7, 23.4], [-5.19, -4.26, 23.4], [-3.64, -1.7, 23.4], [-7.2, -4.26, 21.95], [-1.63, -1.7, 21.95], [-4.41, -0.41, 21.39], [-4.41, -2.98, 21.39], [-6.64, -1.7, 21.02], [-2.19, -4.26, 21.02], [-5.86, -9.38, 31.8], [-2.96, -6.82, 31.8], [-0.74, -5.54, 31.43], [-0.74, -8.1, 31.43], [-5.3, -6.82, 30.88], [-3.53, -9.38, 30.88], [-6.19, -9.38, 29.42], [-2.64, -6.82, 29.42], [-1.51, -9.38, 29.42], [-7.31, -6.82, 29.42], [-3.53, -9.38, 27.97], [-5.3, -6.82, 27.97], [-0.74, -5.54, 27.42], [-0.74, -8.1, 27.42], [-2.96, -6.82, 27.04], [-5.86, -9.38, 27.04], [-2.19, -9.38, 25.78], [-6.64, -6.82, 25.78], [-4.41, -5.54, 25.41], [-4.41, -8.1, 25.41], [-1.63, -6.82, 24.85], [-7.2, -9.38, 24.85], [-2.51, -9.38, 23.4], [-6.31, -6.82, 23.4], [-5.19, -9.38, 23.4], [-3.64, -6.82, 23.4], [-7.2, -9.38, 21.95], [-1.63, -6.82, 21.95], [-4.41, -5.54, 21.39], [-4.41, -8.1, 21.39], [-6.64, -6.82, 21.02], [-2.19, -9.38, 21.02]], "relaxed_positions_A": [[-3.67, -4.65, 6.6], [-1.84, -2.49, 7.26], [-3.67, -3.47, 9.28], [-3.67, -0.55, 9.79], [-1.84, -2.78, 11.42], [-3.67, -4.97, 11.98], [-3.67, -0.74, 13.97], [-3.67, -3.48, 14.47], [-1.84, -4.38, 16.48], [-1.86, -1.45, 17.05], [-3.67, -3.63, 18.58], [-3.75, -0.7, 19.25], [-1.83, -9.78, 6.6], [0.0, -7.61, 7.26], [-1.83, -8.59, 9.28], [-1.83, -5.67, 9.79], [0.0, -7.9, 11.42], [-1.84, -10.09, 11.98], [-1.84, -5.86, 13.97], [-1.84, -8.61, 14.47], [-7.34, -9.5, 16.47], [-7.33, -6.55, 17.04], [-1.86, -8.72, 18.54], [-1.92, -5.9, 19.12], [-7.34, -4.65, 6.6], [-5.51, -2.49, 7.26], [-7.34, -3.47, 9.28], [-7.34, -0.55, 9.79], [-5.51, -2.78, 11.42], [-7.34, -4.97, 11.98], [0.0, -0.74, 13.97], [0.0, -3.48, 14.47], [-5.5, -4.37, 16.45], [-5.51, -1.45, 17.0], [0.02, -3.71, 18.66], [-0.01, -0.75, 19.13], [-5.51, -9.78, 6.6], [-3.67, -7.61, 7.26], [-5.51, -8.59, 9.28], [-5.51, -5.67, 9.79], [-3.67, -7.9, 11.42], [-5.51, -10.09, 11.98], [-5.51, -5.86, 13.97], [-5.51, -8.61, 14.47], [-3.68, -9.53, 16.44], [-3.66, -6.57, 16.92], [-5.5, -8.81, 18.6], [-5.39, -5.86, 19.07], [-5.31, -4.48, 32.01], [-2.41, -1.92, 32.01], [-0.19, -0.64, 31.64], [-0.19, -3.2, 31.64], [-4.75, -1.92, 31.09], [-2.98, -4.48, 31.09], [-5.64, -4.48, 29.63], [-2.09, -1.92, 29.63], [-0.96, -4.48, 29.63], [-6.76, -1.92, 29.63], [-2.98, -4.48, 28.18], [-4.75, -1.92, 28.18], [-0.19, -0.64, 27.62], [-0.19, -3.2, 27.62], [-2.41, -1.92, 27.25], [-5.31, -4.48, 27.25], [-1.63, -4.5, 25.98], [-6.06, -1.92, 25.93], [-3.86, -0.64, 25.52], [-3.86, -3.22, 25.6], [-1.03, -1.94, 25.06], [-6.66, -4.47, 24.98], [-1.99, -4.49, 23.59], [-5.73, -1.93, 23.48], [-4.63, -4.47, 23.5], [-2.99, -2.05, 23.56], [-6.44, -4.45, 21.75], [-0.91, -2.04, 22.05], [-3.79, -0.64, 21.81], [-3.78, -3.19, 21.32], [-5.83, -1.78, 20.96], [-1.6, -4.5, 21.22], [-5.31, -9.6, 32.01], [-2.41, -7.04, 32.01], [-0.19, -5.76, 31.64], [-0.19, -8.32, 31.64], [-4.75, -7.04, 31.09], [-2.98, -9.6, 31.09], [-5.64, -9.6, 29.63], [-2.09, -7.04, 29.63], [-0.96, -9.6, 29.63], [-6.76, -7.04, 29.63], [-2.98, -9.6, 28.18], [-4.75, -7.04, 28.18], [-0.19, -5.76, 27.62], [-0.19, -8.32, 27.62], [-2.41, -7.04, 27.25], [-5.31, -9.6, 27.25], [-1.64, -9.61, 25.92], [-6.1, -7.04, 25.96], [-3.87, -5.77, 25.58], [-3.87, -8.32, 25.59], [-1.08, -7.06, 25.0], [-6.66, -9.6, 25.01], [-1.89, -9.59, 23.44], [-5.78, -7.03, 23.55], [-4.66, -9.47, 23.51], [-3.11, -7.08, 23.51], [-6.64, -9.65, 21.92], [-1.14, -7.01, 21.99], [-3.85, -5.78, 21.44], [-3.74, -8.35, 20.98], [-6.14, -7.06, 21.16], [-1.65, -10.05, 21.0]], "largest_force_eV_per_A": 0.05}, "notes_on_the_results": {"warnings": ["TaSb₂ has few states at its Fermi level, which its faces, strain or doping can therefore move, and it's calculated without spin–orbit coupling."]}, "run_times": ["structure search with the learned potential PET-MAD and D3 (112 atoms): 117 s on 16 vCPUs (Intel Xeon).", "r²SCAN+rVV10 relaxation of a slab in our DFT code, 9 runs (48 to 112 atoms): 67 to 3,831 s each on 16 vCPUs (Intel Xeon).", "r²SCAN+rVV10 single point of a slab in our DFT code, 3 runs (112 atoms): 424 to 677 s each on 60 vCPUs (Intel Xeon).", "r²SCAN+rVV10 single point of a slab in our DFT code, 4 runs (48 to 64 atoms): 69 to 216 s each on 16 vCPUs (Intel Xeon)."]}